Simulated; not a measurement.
{"material": "amorphous SiO₂/largely crystalline HfO₂ with an oxide layer of 50% Mg and 50% Y", "family": "dipole layers between amorphous silica and largely crystalline hafnia", "design": {"dopant": "Mg", "codopant": "Y", "share": 50}, "added_cations_1e14_per_cm2": {"Mg": 3.63, "Y": 3.63}, "method": "Learned potentials made this structure. NEP89 quenched the two films, and PET-MAD relaxed them, and then, with every mass set to 25 u, melted the middle of the stack at 5000 K, held it at 3200 K for 4.5 ps, cooled it to 1400 K in 9 ps and then to 100 K, and relaxed it. r²SCAN at 500 eV (PAW, Γ point, dipole correction) then relaxed it for up to 12 steps, towards 0.12 eV/Å. Atoms tagged 0 stayed where the potentials put them, and those tagged 2 moved as one body. The undoped stacks' and crystalline oxides' values were calculated beforehand in the DFT code, with the same PAW files. A threshold shift is the vacuum step of a blank, which is the same stack with a layer of HfO₂, less this stack's.", "check_against_measurements": "This method missed its check: for six elements, differences between mean shifts were 0.32 V off, where 0.25 was allowed and predicting no change gives 0.44. That supports a large change's direction, and not its size. The other quantities are unchecked. Measured with Y alone, in other stacks: −0.14 V for 0.1 nm of its oxide, and −0.22 V for 0.7 nm (Zheng et al., IEEE Transactions on Electron Devices, 2022).", "limits": "There is no silicon channel, gate metal or fixed charge, and the layer was put at the interface by hand. The potentials have no explicit long-range electrostatics. PET-MAD's energies favour large dipoles more than r²SCAN's do, so it probably exaggerates differences between layers. The slab's free faces can set its gap. The melt's height is fixed by an assumed volume for each oxide, which the added thickness mostly repeats.", "note": "This is one small glass. Its step scatters from glass to glass by 0.6 to 1.2 V, depending on the layer, so only the mean of many is a prediction. A state's shares are as the DFT code divides it among the atoms, and another division would give other shares.", "zero_of_the_shifts": "The blank only adds HfO₂ to HfO₂, which should shift nothing, yet its vacuum step lies 0.26 ± 0.05 V from that of the stack with no layer, for an unknown cause. So the zero of these shifts is unsure by about that much, and those from the blank were mostly more negative than the measured ones.", "threshold_shift_of_all_cells_V": {"mean": -0.422, "standard_error": 0.072, "cells": 128, "mean_from_the_stack_with_no_layer": -0.158}, "r2SCAN": {"vacuum_step_hafnia_less_silica_eV": -0.338, "slab_gap_eV": 4.011, "highest_filled_state_shares": {"O": 0.96, "Si": 0.0, "Hf": 0.03, "Y": 0.0, "Mg": 0.0}, "lowest_empty_state_shares": {"O": 0.41, "Si": 0.0, "Hf": 0.59, "Y": 0.0, "Mg": 0.0}, "threshold_shift_V": -1.05, "largest_force_left_eV_per_angstrom": 0.123, "dopants": {"Mg": {"effective_coordination_number": 4.19, "oxygen_bond_angstrom": 2.05, "share_of_its_oxygens_on_Si": 0.53, "share_of_its_oxygens_on_Hf": 0.53}, "Y": {"effective_coordination_number": 4.62, "oxygen_bond_angstrom": 2.239, "share_of_its_oxygens_on_Si": 0.53, "share_of_its_oxygens_on_Hf": 0.59}}, "Si_O_Si_bridges": 41, "oxygens_on_one_Si": 14, "O_O_bonds": 0}, "structure_from_the_learned_potentials": {"cell_angstrom": [10.5, 10.5, 29.0], "elements": "O O O Si O O Si Si O O O O O O Si O O Si Si O O O Si O O Si Si Si Si O O O Si Si O O O O O O O O O Si O Si O O O O O O Si Si Si O Si O Si O Si O O Si O Si Si O O O O O O O Hf O O O Hf O O O Hf O O O O Hf Hf Hf O Hf Hf Hf O Hf Hf O Hf O Hf Hf O O O Hf Hf O O O O O Hf O O O Hf O O O Hf Hf O Hf O Hf Hf O O O O O O O O O Hf O O O O O O O Y Mg Y O Mg O O O O Y O Mg O Y O O O Mg", "tags": "001010111011001110000110000011110101011110001100110011000111111100001100212122211211121222112121112111212212211112122212222121111112221122221212111111111111111111", "positions_angstrom": [[1.993, 1.491, 9.078], [4.124, 2.274, 7.681], [4.356, 0.015, 12.832], [9.264, 4.665, 6.156], [8.488, 8.952, 10.35], [5.684, 2.677, 5.649], [4.583, 9.969, 9.726], [4.071, 4.291, 12.521], [8.192, 1.022, 10.423], [8.797, 4.752, 7.711], [9.676, 8.321, 13.954], [1.119, 5.678, 9.873], [2.145, 7.383, 8.141], [10.11, 0.345, 8.833], [6.414, 5.396, 10.743], [1.726, 0.01, 11.864], [3.085, 3.648, 9.963], [0.971, 0.713, 8.07], [4.201, 2.12, 6.075], [4.209, 0.537, 5.713], [8.827, 8.846, 6.166], [3.938, 2.59, 12.265], [8.667, 10.307, 9.452], [0.707, 1.694, 6.788], [6.186, 9.282, 6.146], [2.077, 8.446, 6.908], [9.853, 7.606, 6.476], [4.667, 9.713, 6.534], [4.903, 1.26, 11.989], [6.911, 8.597, 12.576], [7.51, 4.862, 11.793], [6.586, 4.609, 9.313], [0.854, 7.152, 9.106], [8.916, 4.144, 11.505], [7.365, 2.613, 7.78], [5.031, 4.98, 11.419], [4.688, 10.034, 8.122], [3.289, 9.147, 10.198], [2.231, 8.041, 12.498], [0.854, 8.274, 10.304], [6.468, 1.59, 12.281], [10.065, 7.369, 8.102], [2.804, 2.816, 5.502], [7.881, 3.848, 8.698], [4.456, 0.998, 10.399], [8.074, 1.335, 12.007], [1.689, 9.894, 7.513], [1.978, 3.761, 7.779], [0.985, 3.19, 11.301], [6.673, 6.953, 10.458], [3.549, 8.567, 6.233], [7.71, 10.076, 8.169], [4.605, 0.673, 16.678], [1.817, 4.467, 10.747], [2.926, 2.761, 8.648], [8.186, 3.61, 5.483], [1.425, 3.113, 6.394], [5.949, 9.416, 10.302], [8.969, 9.73, 14.177], [8.791, 0.192, 12.854], [7.043, 8.442, 11.011], [8.888, 2.728, 12.388], [7.533, 9.863, 15.011], [2.041, 9.024, 11.262], [9.304, 6.249, 5.74], [7.235, 2.443, 6.158], [7.643, 9.903, 6.559], [7.726, 0.898, 5.867], [8.913, 3.653, 9.951], [2.642, 4.983, 12.059], [0.268, 4.088, 5.823], [0.856, 7.983, 5.925], [8.212, 4.836, 23.464], [9.766, 8.416, 19.835], [1.668, 3.083, 23.088], [8.067, 3.302, 18.424], [8.21, 1.336, 23.46], [0.196, 10.084, 21.703], [9.582, 8.333, 21.989], [9.766, 1.666, 17.226], [6.117, 0.954, 17.313], [0.194, 3.085, 21.701], [6.302, 6.797, 18.799], [9.783, 0.155, 15.271], [0.798, 3.716, 17.586], [2.919, 10.091, 21.505], [2.334, 7.967, 19.076], [1.668, 10.084, 23.09], [1.668, 6.582, 23.084], [6.919, 6.583, 23.092], [0.723, 9.588, 17.693], [10.112, 2.89, 19.011], [4.334, 8.336, 21.986], [2.676, 8.58, 17.157], [2.962, 8.336, 23.456], [8.042, 0.926, 16.399], [1.205, 5.274, 16.336], [6.112, 5.119, 19.817], [6.915, 3.083, 23.089], [9.87, 4.624, 15.474], [6.429, 3.17, 19.586], [4.426, 5.835, 15.861], [0.52, 1.335, 23.516], [7.574, 2.573, 15.415], [2.963, 4.833, 23.455], [9.582, 1.334, 21.989], [0.988, 0.809, 16.328], [5.771, 8.338, 23.517], [5.444, 3.083, 21.698], [4.659, 2.981, 18.839], [9.41, 1.091, 19.906], [1.433, 1.834, 14.624], [7.418, 10.24, 19.6], [2.921, 6.585, 21.5], [2.509, 6.93, 16.14], [5.447, 6.586, 21.702], [4.33, 1.333, 21.989], [0.521, 4.837, 23.514], [6.358, 8.567, 19.668], [8.17, 10.084, 21.505], [6.918, 10.084, 23.089], [9.58, 4.834, 21.989], [8.213, 8.334, 23.462], [2.784, 3.163, 18.314], [0.522, 8.331, 23.515], [1.328, 6.312, 19.67], [9.55, 8.164, 17.95], [6.341, 1.24, 20.105], [3.03, 4.336, 16.592], [1.382, 1.802, 19.177], [8.308, 9.796, 17.826], [8.169, 6.584, 21.506], [0.197, 6.583, 21.695], [5.77, 4.834, 23.513], [8.012, 6.759, 17.717], [4.802, 6.856, 17.588], [4.333, 4.834, 21.984], [5.768, 1.333, 23.515], [2.916, 3.08, 21.502], [2.961, 1.336, 23.464], [2.561, 4.913, 19.36], [8.166, 3.088, 21.505], [0.385, 6.597, 17.766], [5.449, 10.085, 21.696], [0.275, 3.491, 13.79], [2.195, 1.688, 11.109], [5.585, 9.147, 14.213], [2.063, 9.803, 15.503], [0.644, 10.427, 19.579], [4.726, 1.184, 15.133], [4.426, 9.543, 16.749], [5.967, 4.625, 16.265], [3.146, 1.3, 17.224], [8.056, 4.485, 16.584], [4.521, 4.372, 14.039], [2.639, 0.337, 13.898], [10.018, 5.09, 12.202], [0.581, 6.877, 13.147], [5.037, 7.218, 14.662], [1.432, 5.293, 14.328], [10.187, 4.801, 19.906], [5.624, 3.003, 15.109]]}, "structure_after_r2SCAN": {"cell_angstrom": [10.5, 10.5, 29.0], "elements": "O O O Si O O Si Si O O O O O O Si O O Si Si O O O Si O O Si Si Si Si O O O Si Si O O O O O O O O O Si O Si O O O O O O Si Si Si O Si O Si O Si O O Si O Si Si O O O O O O O Hf O O O Hf O O O Hf O O O O Hf Hf Hf O Hf Hf Hf O Hf Hf O Hf O Hf Hf O O O Hf Hf O O O O O Hf O O O Hf O O O Hf Hf O Hf O Hf Hf O O O O O O O O O Hf O O O O O O O Y Mg Y O Mg O O O O Y O Mg O Y O O O Mg", "tags": "001010111011001110000110000011110101011110001100110011000111111100001100212122211211121222112121112111212212211112122212222121111112221122221212111111111111111111", "positions_angstrom": [[1.993, 1.491, 9.078], [4.124, 2.274, 7.681], [4.208, 0.117, 12.915], [9.264, 4.665, 6.156], [8.509, 8.98, 10.347], [5.684, 2.677, 5.649], [4.572, 9.963, 9.738], [4.109, 4.366, 12.426], [8.166, 1.04, 10.411], [8.797, 4.752, 7.711], [9.711, 8.269, 13.873], [1.094, 5.675, 9.847], [2.145, 7.383, 8.141], [10.11, 0.345, 8.833], [6.449, 5.445, 10.7], [1.595, 0.049, 11.649], [3.075, 3.651, 9.956], [0.971, 0.713, 8.07], [4.201, 2.12, 6.075], [4.209, 0.537, 5.713], [8.827, 8.846, 6.166], [3.972, 2.683, 12.204], [8.665, 10.327, 9.45], [0.707, 1.694, 6.788], [6.186, 9.282, 6.146], [2.077, 8.446, 6.908], [9.853, 7.606, 6.476], [4.667, 9.713, 6.534], [4.856, 1.289, 12.04], [6.933, 8.688, 12.566], [7.5, 4.861, 11.77], [6.604, 4.648, 9.276], [0.854, 7.152, 9.106], [8.919, 4.155, 11.51], [7.365, 2.613, 7.78], [5.035, 5.065, 11.308], [4.688, 10.034, 8.122], [3.296, 9.1, 10.218], [2.083, 8.256, 12.585], [0.834, 8.264, 10.276], [6.449, 1.525, 12.301], [10.065, 7.369, 8.102], [2.804, 2.816, 5.502], [7.881, 3.848, 8.698], [4.414, 0.975, 10.444], [8.063, 1.314, 12.005], [1.689, 9.894, 7.513], [1.978, 3.761, 7.779], [1.021, 3.235, 11.355], [6.75, 6.991, 10.442], [3.549, 8.567, 6.233], [7.71, 10.076, 8.169], [4.855, 0.712, 16.615], [1.82, 4.502, 10.742], [2.926, 2.761, 8.648], [8.186, 3.61, 5.483], [1.425, 3.113, 6.394], [5.951, 9.421, 10.285], [9.013, 9.681, 14.138], [8.845, 0.203, 12.839], [7.065, 8.484, 11.013], [8.852, 2.726, 12.366], [7.601, 9.85, 14.984], [1.97, 9.044, 11.192], [9.304, 6.249, 5.74], [7.235, 2.443, 6.158], [7.643, 9.903, 6.559], [7.726, 0.898, 5.867], [8.916, 3.662, 9.949], [2.7, 5.121, 11.963], [0.268, 4.088, 5.823], [0.856, 7.983, 5.925], [8.198, 4.855, 23.233], [9.972, 8.311, 19.645], [1.654, 3.102, 22.857], [8.186, 3.283, 18.248], [8.196, 1.356, 23.229], [0.183, 10.103, 21.472], [9.569, 8.352, 21.758], [9.926, 1.632, 17.071], [6.31, 0.791, 17.489], [0.181, 3.104, 21.47], [6.274, 6.858, 18.444], [9.878, 0.038, 15.241], [0.914, 3.616, 17.295], [2.906, 10.11, 21.274], [2.465, 7.909, 18.843], [1.655, 10.103, 22.86], [1.655, 6.602, 22.853], [6.906, 6.602, 22.861], [0.849, 9.586, 17.572], [10.234, 2.868, 18.822], [4.321, 8.355, 21.756], [2.919, 8.464, 16.956], [2.949, 8.355, 23.226], [8.19, 0.945, 16.315], [1.329, 5.238, 16.206], [6.197, 5.199, 19.47], [6.902, 3.102, 22.858], [9.955, 4.977, 15.266], [6.569, 3.227, 19.44], [4.479, 5.866, 15.575], [0.506, 1.354, 23.286], [7.845, 2.691, 15.39], [2.949, 4.852, 23.224], [9.569, 1.353, 21.758], [1.181, 0.77, 16.267], [5.758, 8.357, 23.286], [5.431, 3.102, 21.468], [4.821, 3.014, 18.6], [9.51, 1.153, 19.712], [1.413, 1.635, 14.437], [7.228, 10.281, 19.348], [2.908, 6.604, 21.27], [2.473, 6.923, 15.794], [5.433, 6.605, 21.471], [4.316, 1.352, 21.758], [0.508, 4.856, 23.283], [6.23, 8.575, 19.406], [8.157, 10.103, 21.275], [6.904, 10.103, 22.858], [9.567, 4.853, 21.758], [8.199, 8.353, 23.231], [2.94, 3.185, 18.136], [0.508, 8.35, 23.284], [1.339, 6.354, 19.492], [9.69, 8.234, 17.766], [6.349, 1.338, 20.063], [3.22, 4.38, 16.473], [1.522, 1.768, 18.924], [8.448, 9.849, 17.781], [8.156, 6.603, 21.275], [0.183, 6.602, 21.464], [5.757, 4.853, 23.283], [8.051, 6.891, 17.505], [4.683, 7.031, 17.284], [4.32, 4.853, 21.754], [5.755, 1.352, 23.284], [2.902, 3.099, 21.271], [2.948, 1.355, 23.234], [2.548, 4.909, 19.152], [8.153, 3.107, 21.274], [0.44, 6.579, 17.581], [5.435, 10.104, 21.465], [0.249, 3.358, 13.793], [2.238, 1.75, 11.138], [5.58, 9.286, 14.217], [2.175, 9.705, 15.426], [0.734, 10.441, 19.429], [5.307, 1.335, 15.196], [4.627, 9.591, 16.473], [6.174, 4.897, 16.088], [3.345, 1.299, 17.031], [8.258, 4.685, 16.533], [4.684, 4.442, 13.908], [2.244, -0.147, 13.603], [10.02, 5.09, 12.216], [0.672, 6.74, 13.329], [4.905, 7.348, 14.422], [1.645, 4.939, 14.217], [10.217, 4.804, 19.659], [5.93, 3.171, 15.008]]}, "run_times": ["melt and quench of 2 cells with the learned potential PET-MAD, 64 runs (162 atoms): 3,751 to 5,517 s each on 4 vCPUs (AMD EPYC).", "r²SCAN relaxation, 128 runs (162 atoms): 134 to 1,151 s each on 16 vCPUs (AMD EPYC, Intel Xeon).", "HSE06 single point, 4 runs (162 atoms): 426 to 586 s each on 16 vCPUs (AMD EPYC)."]}